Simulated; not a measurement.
{"formula": "C16H17N3O4", "space_group": "P-1", "property": "point defect", "of": {"defect": "O vacancy", "site": ["O", "2i", 0.3919, 0.9519, 0.7352]}, "method": {"name": "r²SCAN+rVV10 supercell at one k-point, searched from several starting structures in PBEsol, corrected for its size, and set against HSE06's band edges", "program": "VASP 6.6.1, with our DFT code for the band edges and the permittivity, and pydefect 0.10.1 for the correction", "known_error": "Seven anion vacancies' levels were 0.6 eV from measured ones on average; formation energies were 0.5 eV off for Schottky and Frenkel pairs, nearly all in halides, and a like calculation of neutral oxygen vacancies was 0.8 eV off."}, "caution": "Some of these results are doubtful; see the notes after them.", "structure": {"cell": {"a": 6.433, "b": 10.534, "c": 11.297, "alpha": 75.4, "beta": 85.52, "gamma": 75.97}, "sites": [["C", "2i", 0.0132, 0.2473, 0.4899], ["C", "2i", 0.0337, 0.4007, 0.1616], ["C", "2i", 0.0885, 0.3145, 0.5696], ["C", "2i", 0.0944, 0.0823, 0.3674], ["C", "2i", 0.0974, 0.746, 0.9798], ["C", "2i", 0.1161, 0.2192, 0.0563], ["C", "2i", 0.1223, 0.8887, 0.6577], ["C", "2i", 0.1196, 0.4701, 0.2389], ["C", "2i", 0.1609, 0.1511, 0.4412], ["C", "2i", 0.1796, 0.5669, 0.874], ["C", "2i", 0.1792, 0.2948, 0.1254], ["C", "2i", 0.2042, 0.7223, 0.5407], ["C", "2i", 0.2434, 0.6402, 0.9453], ["C", "2i", 0.2708, 0.0999, 0.0268], ["C", "2i", 0.2718, 0.7893, 0.6151], ["C", "2i", 0.4533, 0.7391, 0.2387], ["H", "2i", 0.1481, 0.8037, 0.0347], ["H", "2i", 0.1904, 0.4396, 0.7034], ["H", "2i", 0.2068, 0.0062, 0.3312], ["H", "2i", 0.2611, 0.3009, 0.5771], ["H", "2i", 0.2489, 0.0908, 0.9347], ["H", "2i", 0.246, 0.0073, 0.0907], ["H", "2i", 0.2968, 0.4858, 0.8474], ["H", "2i", 0.329, 0.1282, 0.4634], ["H", "2i", 0.3172, 0.6453, 0.5057], ["H", "2i", 0.3432, 0.2694, 0.1556], ["H", "2i", 0.2863, 0.7812, 0.2609], ["H", "2i", 0.4087, 0.6144, 0.9734], ["H", "2i", 0.4356, 0.1047, 0.0366], ["H", "2i", 0.4368, 0.7637, 0.643], ["H", "2i", 0.4653, 0.7331, 0.1428], ["H", "2i", 0.4484, 0.1933, 0.7508], ["H", "2i", 0.4363, 0.5525, 0.3098], ["O", "2i", 0.0635, 0.0492, 0.7701], ["O", "2i", 0.3143, 0.4524, 0.2514], ["O", "2i", 0.3919, 0.9519, 0.7352], ["O", "2i", 0.469, 0.3896, 0.6815], ["N", "2i", 0.0266, 0.4481, 0.7019], ["N", "2i", 0.0491, 0.6122, 0.3716], ["N", "2i", 0.197, 0.9674, 0.7265]], "relaxed_in": "r²SCAN+rVV10", "starting_structure": "a measured one from the Crystallography Open Database"}, "values": {"host_band_gap_eV": 2.6, "stable_charges": [0], "transition_levels": [], "formation_energy_with_fermi_level_at_valence_band_top_eV": {"0": -0.81}, "formation_energy_with_fermi_level_in_mid_gap_eV": -0.81, "growth_for_these_energies": {"chemical_potentials_from_elements_at_0_K_eV": {"O": -2.56}, "in_equilibrium_with": ["the phases into which the crystal would decompose, in its place", "elemental C", "solid H₂O from the Materials Project", "solid NH₃·H₂O", "solid CH₄ from the Materials Project"]}}, "ground_state": {"method": "r²SCAN+rVV10", "program": "our DFT code", "energy_above_hull_meV_per_atom": 289, "magnetic_order": "none"}, "notes_on_the_results": {"notes": ["Its formation energy is below zero at every Fermi level, so either the crystal takes up this defect in bulk, or a competing phase that would limit it isn't listed.", "Charges from +2 to −2 were calculated, in a supercell of 160 atoms whose images lie 10.9 Å apart. There, at one mean-value k-point, away from Γ, VASP relaxed ten defect structures with PBEsol, and then, with r²SCAN+rVV10, the best at each charge that the defect held. A relaxation stops, often at its first step in the second functional, once it is predicted to gain under 4 meV more in the first or 8 meV in the second, and that gain is counted. One that runs out of steps may have up to 50 meV left. The size correction (after Kumagai and Oba) uses a static permittivity of 2.8 to 5.5 by axis. Of three sites it is on the one that is lowest at a charge of 0, by 0.44 and 2.60 eV in PBEsol. Its other charges were started only there, and on another site its levels may differ. Of the four sites that O has, only three were calculated.", "Aligned by the mean electrostatic potential, HSE06's valence-band top lies 0.31 eV below r²SCAN+rVV10's, and its conduction-band bottom 0.38 eV above r²SCAN+rVV10's, whose gap is 1.91 eV with the supercell's settings. Unless it is said below, a deep level stays put while those edges move, so its depth changes by that edge's shift.", "The defect is neutral at every Fermi level, with no level in the gap. No positive state was found to be stable in the gap (though the crossing (+1/0) lies only 0.09 eV inside the valence band).", "At a charge of 0, its nearest N (at first 1.23 Å away) moves about 0.1 Å inwards.", "By these energies the crystal can't form from H₂, N₂ and O₂ at 1000 K and 1 bar (−0.71 eV for H, −1.03 eV for N and −1.10 eV for O), so, of the growths that its competing phases allow, the one that needs the least of those gases is taken, whether or not it is the best. These energies put the crystal 289 meV per atom above its competing phases of other formulas, so it is taken as level with them, which narrows the chemical potentials' range or fixes them.", "These numbers aren't settled, and are only for information. With the Fermi level at the valence-band top, the formation energy came out at −0.72 eV at a charge of +1.", "No growth is in equilibrium with so unstable a crystal. Its own atoms' chemical potentials are on average 0.29 eV higher than those that are used, and one element's may be many times that, which would shift the formation energies, but not the levels.", "HSE06 often makes so wide a gap too narrow, by a few tenths of an eV or, in the widest, by over 2 eV, so levels may lie further from one edge or both than is given, and one just inside the true gap may be missed. The edges' error also passes into the formation energies of charged states, and of those with a shallow or localised carrier.", "The remaining notes are on the crystal's structure and ground state.", "Its volume ends 9% smaller than in the measured structure from which it began. The calculation leaves out thermal and zero-point expansion.", "In our tests on crystals of molecules, so narrow a gap in r²SCAN+rVV10 was typically 25 to 40% narrower than HSE06's, which may itself be too narrow."]}, "run_times": {"this_property": ["Our DFT code, r²SCAN single point, 2 runs (80 atoms): 12 s (16 k-points) and 54 s (72 k-points) on 16 vCPUs (Intel Xeon).", "Our DFT code, r²SCAN single point with band energies, 4 runs (80 atoms): from 9 s (16 k-points, bands at 15 k-points) to 22 s (16 k-points, bands at 89 k-points) on 16 vCPUs (AMD EPYC), summing to 61 s.", "Our DFT code, HSE06 single point with band energies (80 atoms, 12 k-points, bands at 2 k-points): 3.6 min on 32 vCPUs (Intel Xeon).", "Our DFT code, r²SCAN DFPT Γ-point phonons, permittivity and Born charges with their ground state (80 atoms, 24 k-points, further k-points of its own for the field's response): 4.1 min on 16 vCPUs (AMD EPYC).", "pydefect, finite-size charge corrections, 9 runs: 2 to 4 s each on 4 vCPUs, summing to 24 s.", "Its runs, timed or not, include those on the perfect crystal, and any on an element, but not those behind its hull of competing phases."]}}